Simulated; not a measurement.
{"formula": "TiSe2", "space_group": "R-3m", "property": "Bader charges", "method": {"name": "r²SCAN+rVV10, with Bader's analysis of the density", "program": "our DFT code", "known_error": "In our tests on over 100 crystals, our DFT code's and VASP's mean charges of an element differed by 0.01 e in the median, and by about 0.3 e at most, in perchlorates, where our DFT code's match a calculation with all the electrons."}, "notes": ["A Bader charge is not an oxidation state: in a salt it's usually smaller, and in an alloy it also counts how the atoms share the space.", "Our own script averages the atoms' charges, and gives any maximum of the density on a bond between two like atoms of a non-metal or metalloid to those atoms.", "Electrons between the atoms, as in an electride, count as an atom's unless the density has a maximum there."], "caution": "The crystal's structure or ground state is in some doubt; see the notes after the results.", "values": {"mean_charges_e": {"Ti": 1.71, "Se": -0.86}, "mean_basin_volumes_Å3": {"Ti": 9.5, "Se": 31.6}}, "structure": {"cell": {"a": 3.541, "c": 20.071}, "sites": [["Ti", "3a", 0, 0, 0], ["Se", "6c", 0, 0, 0.4091]], "relaxed_in": "r²SCAN+rVV10", "starting_structure": "a calculated one from the Alexandria database"}, "ground_state": {"method": "r²SCAN+rVV10", "program": "our DFT code", "energy_above_hull_meV_per_atom": 30, "magnetic_order": "none"}, "notes_on_the_results": {"notes": ["The remaining notes are on the crystal's structure and ground state.", "The crystal lies 30 meV per atom above another structure of this formula, in space group P-3m1."]}, "run_times": {"this_property": ["Our DFT code, r²SCAN+rVV10 single point with Bader charges (3 atoms, 3,200 k-points): 18 s on 4 vCPUs (AMD EPYC)."]}}